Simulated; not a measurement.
{"formula": "BaAg2SnTe3Se", "space_group": "P1", "property": "Mössbauer parameters", "of": {"nucleus": "119Sn"}, "method": {"name": "r²SCAN+rVV10", "program": "dft", "known_error": "In our tests its isomer shifts missed 27 measured ones by 0.12 mm/s on average, and its splittings were typically a quarter off, and too large for tin(II)."}, "notes": ["The parameters are for atoms at rest. Velocities are for the γ ray of 23.87 keV. The splitting has the sign of eQVzz, for the excited level's tabulated quadrupole moment Q of −132 mb (Stone, IAEA, INDC(NDS)-0833, 2021).", "The isomer shift is against CaSnO₃ or SnO₂, from the density at the nucleus by a straight line that is fitted to the measured shifts of 27 sites. How well it ranks similar crystals hasn't been tested.", "Spin–orbit coupling is left out, which can move the gradients at and beside Sn and Te. In our tests it moved some heavy elements' by next to nothing, and Bi's in Bi₂Se₃ by over half.", "The remaining notes are on the crystal's structure and ground state.", "r²SCAN+rVV10 puts Cu's and Ag's filled d levels too high, so such a compound's gap is typically 0.6 to 1.1 eV too narrow, and can close."], "caution": "The crystal's structure or ground state is in some doubt; see the notes after the results.", "structure": {"cell": {"a": 6.913, "b": 6.9, "c": 6.987, "alpha": 109.08, "beta": 115.9, "gamma": 102.51}, "sites": [["Ag", "1a", 0, 0, 0], ["Ag", "1a", 0.3768, 0.4158, 0.1493], ["Ba", "1a", 0.1834, 0.7509, 0.5073], ["Sn", "1a", 0.7131, 0.2148, 0.5096], ["Te", "1a", 0.1007, 0.5967, 0.916], ["Te", "1a", 0.3176, 0.267, 0.4892], ["Te", "1a", 0.6687, 0.2114, 0.0964], ["Se", "1a", 0.7298, 0.8581, 0.5378]], "relaxed_in": "r²SCAN+rVV10", "starting_structure": "a calculated one from the Open Quantum Materials Database"}, "values": {"sites": {"Sn": {"isomer_shift_mm_per_s": 1.84, "quadrupole_splitting_mm_per_s": -0.19, "Vzz_1e21_V_per_m2": 2.1, "asymmetry": 0.69, "Vzz_axis": "at 82° to its shortest bond (to Se)"}}}, "ground_state": {"method": "r²SCAN+rVV10", "program": "dft", "energy_above_hull_meV_per_atom": 40, "magnetic_order": "none"}, "notes_on_the_results": {"notes": ["By Löwdin's projections, Sn's valence shell holds 1.35 s and 2.22 p electrons, of which the p orbital along the axis of Vzz holds 0.74 electrons, and the two across it 0.74 each on average. These counts move charge from anions to cations, so they compare only between sites with like neighbours, and to about 0.03 electron. In our tests an imbalance of under 0.2 electron followed the gradient poorly. In a few test crystals an s electron was worth about +3.6 mm/s of shift, and a p electron −0.4.", "The remaining notes are on the crystal's structure and ground state.", "The crystal's relaxation moved far from the starting structure."]}, "run_times": {"this_property": ["r²SCAN+rVV10 single point with electric field gradients (8 atoms, 180 k-points): 24 s on 16 vCPUs (AMD EPYC).", "r²SCAN+rVV10 single point (8 atoms, 180 k-points): 34 s on 16 vCPUs (AMD EPYC).", "Together these used 15 vCPU-minutes."]}}